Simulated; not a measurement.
{"formula": "CsFe2Se3", "space_group": "Cmcm", "property": "lattice thermal conductivity", "of": {"temperature_K": 600}, "method": {"name": "the phonons' Boltzmann equation with three-phonon, four-phonon and isotope scattering but none by spins, and wave-like tunnelling between branches, on forces from r²SCAN+rVV10", "program": "The DFT code, phono3py 4.13 and FourPhonon 1.3, with our own scripts for the force constants", "known_error": "In our tests near 300 K, some in PBEsol, crystals that were too anharmonic for this method or had imaginary modes came out at 0.3 to 4 times the measured value."}, "notes": ["The crystal is taken as perfectly ordered, and any mixing of its elements on one kind of site, as in a solid solution, would usually lower the conductivity, and greatly if their masses differ widely.", "An element's sites are numbered in the order in which the structure lists them.", "Wavevectors q are in the reciprocal axes of the conventional cell.", "The remaining notes are on the crystal's structure and ground state.", "Without a U, the gap in r²SCAN+rVV10 of a compound with moments on an open d shell can be several times too narrow.", "r²SCAN+rVV10 can choose the wrong magnetic order, or give one to a crystal that really has none."], "caution": "Some of these results are doubtful; see the notes after them.", "values": {"conductivity_W_per_m_K": null}, "structure": {"cell": {"a": 9.711, "b": 11.84, "c": 5.733}, "sites": [["Cs", "4c", 0, 0.1626, 0.25], ["Fe", "8e", 0.3615, 0, 0], ["Se", "4c", 0, 0.6225, 0.25], ["Se", "8g", 0.2295, 0.8874, 0.25]], "relaxed_in": "r²SCAN+rVV10", "starting_structure": "a calculated one from the Materials Project"}, "ground_state": {"method": "r²SCAN+rVV10", "program": "dft", "energy_above_hull_meV_per_atom": 0, "magnetic_order": "antiferromagnetic"}, "notes_on_the_results": {"notes": ["The conductivity isn't settled, since in displacements as large as thermal motion's at 600 K the cubic forces are 30.1% of the harmonic ones, and we trust force constants of the lattice at rest only up to 30%. Its phonons' widths are on average 4.4% of their frequencies. The fitted force constants give no imaginary phonon.", "The solution itself came to 0.66 W/(m K), as a mean over directions. That and the figures below may be far off, and count as no values. In our tests, crystals that were too anharmonic mostly came out at 0.4 to 0.9 times their measured conductivities, but CuI at 4 times. The force constants were fitted to the forces in 58 randomly displaced supercells, with Born charges found by perturbation theory with PBEsol+U, on the crystal as relaxed in that, with a U of 3.5 eV on Fe.", "By direction, the solution came to 0.39 W/(m K) along a, 0.26 along b and 1.33 along c.", "The forces are those of the antiferromagnetic state that was calculated, at 0 K. Its spins then have less symmetry than the crystal, so the fit averages the force constants over their domains, and misses the harmonic forces by 0.3%. Heat that the spins carry is left out, and so is their scattering of phonons. That scattering would lower the lattice's part, above all where the spins are disordered. In our test at 300 K, MnF₂, MnO and MnTe, and NiO and Fe₂O₃ with a U, came out at 0.7 to 1.4 times their measured conductivities, but Cr₂O₃ at 3.4 times.", "The heat capacity is 1.49 MJ/(m³ K). In displacements as large as classical thermal motion's, the cubic forces are 30% of the harmonic ones. The strongest bonds set that figure, which says little of a loosely held atom. Over all the modes, most of which carry little heat, the phonons' widths are on average 4.4% of their frequencies, and would be 2.5% without four-phonon scattering. Four-phonon collisions make 24% of the scattering of those that carry the heat.", "Half of the heat is carried by phonons below 39 cm⁻¹, and nine tenths below 168, in a spectrum that reaches 315. Half is carried by free paths of over 4.1 nm, in modes that hold 3.0% of the heat capacity. Half is carried by phonons that are faster than 1.4 km/s, and half by those that live longer than 2.9 ps. These medians follow whichever modes still carry the heat, so more scattering can raise them. Those figures are of the mean over directions. In the worst one, half of the heat is carried by modes that hold 0.44% of the heat capacity, and the carriers' velocities have a median component that way of 0.98 km/s, and their lifetimes a median of 5.0 ps. In the best, those are 3.3%, 1.3 km/s and 2.2 ps.", "By frequency, in steps of 25 cm⁻¹ from zero, the shares of the heat are 31, 29, 10, 9, 5, 4, 2, 1, 2 and 1%, with 5% above 250. By branch, counted from the lowest at each wavevector, the first 6 carry 18, 18, 17, 7, 1 and 1%, and the other 30 together 38%.", "These are the 8 modes with the largest shares of the heat on this mesh of 770 wavevectors, each with its number of equivalent wavevectors, its frequency, speed and lifetime, and their joint share: branch 3 at q = (0, 0, 1/11), ×2, 19 cm⁻¹, 3.5 km/s, 19 ps, 2.7%; branch 3 at q = (0, 1/5, 1/11), ×4, 22 cm⁻¹, 3.2 km/s, 11 ps, 2.2%; branch 3 at q = (1/7, 0, 0), ×2, 12 cm⁻¹, 2.5 km/s, 29 ps, 1.8%; branch 3 at q = (1/7, 1/5, 1/11), ×8, 27 cm⁻¹, 3.1 km/s, 5.3 ps, 1.7%; branch 2 at q = (1/7, 0, 1/11), ×4, 12 cm⁻¹, 1.7 km/s, 32 ps, 1.6%; branch 1 at q = (1/7, 1/5, 1/11), ×8, 12 cm⁻¹, 1.6 km/s, 15 ps, 1.2%; branch 3 at q = (1/7, 0, 1/11), ×4, 24 cm⁻¹, 3.4 km/s, 5.4 ps, 1.1%; branch 3 at q = (0, 1/5, 0), ×2, 12 cm⁻¹, 2.1 km/s, 19 ps, 1.0%. The modes nearest Γ also stand for the longer waves that the mesh misses, so their shares, and those of the lowest frequencies, depend on the mesh. The four-phonon rates are sampled at random, so the lifetime and share of a mode that is scattered mostly that way can be far off.", "It would be 37% higher without four-phonon scattering, 1% higher with one isotope of each element, and 2% lower by relaxation times, which treat every collision as resisting the flow. Tunnelling between modes gives 16% of it, or 0.10 W/(m K), which is left out of the shares of the heat above. Our own correction for the longest sound waves, which phono3py's mesh samples poorly, gives 7% of the conductivity. In grains of 100 nm, whose walls scatter every phonon, it is 0.61 W/(m K), or 92% as much. That includes 0.10 W/(m K) of tunnelling, which was calculated again with the walls' scattering added to the modes' widths. Of the heat in those grains, tunnelling aside, half is carried below 42 cm⁻¹ and nine tenths below 180, and the lowest three branches carry 49%. With tunnelling, the conductivity within such a grain is 0.35 W/(m K) along a, 0.24 along b and 1.24 along c. Tunnelling isn't calculated again for the mean values without four-phonon scattering and with one isotope of each element, but is held at 0.10 W/(m K).", "By the fitted force constants, the lowest optical mode at Γ is 31 cm⁻¹, with 64% of its kinetic energy on Se (54% on Se2 and 10% on Se1), 23% on Cs and 13% on Fe; and the lowest mode of the waves that double the cell, at q = (1/2, 1/2, 0), is 19 cm⁻¹, with 51% of its kinetic energy on Se (33% on Se2 and 18% on Se1), 26% on Fe and 23% on Cs. Under 40 cm⁻¹ the fit can be off by tens of cm⁻¹, and can hide a weak instability. A mode can be low because its atoms are heavy, so these shares needn't show which atom is held most loosely.", "At 600 K its phonons are strongly damped. Heat then also shifts their frequencies, which is left out, and can change the value by a third or more.", "A separate calculation of its harmonic spectrum, by frozen waves, found no imaginary mode at its own wavevectors."]}, "run_times": {"this_property": ["Drawing of randomly displaced supercells: 3 s on 4 vCPUs (AMD EPYC).", "r²SCAN+rVV10 single point, 62 runs (spin-polarised): from 24 s (96 atoms, 2 k-points) to 2.4 min (120 atoms, 6 k-points) on 16 vCPUs (AMD EPYC), summing to 71 min.", "PBEsol+U single point (24 atoms, 18 k-points, spin-polarised): 29 s on 4 vCPUs (AMD EPYC).", "PBEsol+U single point (24 atoms, 60 k-points, spin-polarised): 25 s on 16 vCPUs (AMD EPYC).", "PBEsol+U relaxation (24 atoms, 18 k-points, spin-polarised, 5 steps): 26 s on 16 vCPUs (AMD EPYC).", "PBEsol+U single point with band energies, 3 runs (24 atoms, 60 k-points, spin-polarised): from 31 s (bands at 8 k-points) to 82 s (bands at 94 k-points) on 16 vCPUs (AMD EPYC), summing to 2.4 min.", "PBEsol+U DFPT permittivity and Born charges with their ground state (24 atoms, 32 k-points, further k-points of its own for the field's response, spin-polarised): 3.0 min on 16 vCPUs (AMD EPYC).", "phono3py and FourPhonon, phonon Boltzmann transport with three-phonon scattering and randomly sampled four-phonon processes, after a fit of force constants to given forces (12 atoms, 770 three-phonon q-points): 3.7 min on 16 vCPUs (AMD EPYC).", "Together these used 22 vCPU-hours."]}}